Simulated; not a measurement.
{"step": "NH3* + Cl* → NH2* + HCl*", "face": "Al₃Ti(110)", "about": "Part of a network of reactions for the thermal atomic layer deposition of Al3Ti on itself. The slab was cut from the crystal at rev-vdW-DF2's lattice (a = 3.833, c = 8.610 Å), and is 8.1 Å thick, with its lowest 57% of atoms held and Al outermost. In rev-vdW-DF2 it had the lowest surface energy of 23 endings of 9 low-index faces that aren't polar, each in its smallest cell, at chemical potentials midway between those of the film's equilibria with its two neighbouring solids. In rev-vdW-DF2's tests of this slab with Cl, CO and an adatom, a finer k-mesh than the energies' moved an energy of adsorption by up to 0.03 eV (1.9%), a wider cell (where the site was the same) by 0.007 eV (0.5%), and more held layers by 0.07 eV (4.5%), where the percentages are of those energies' mean size.", "method": "Plane-wave PAW DFT in our DFT code. rev-vdW-DF2 made the structures and vibrations, from starts that learned potentials proposed, and r²SCAN+rVV10, optB88-vdW and RPBE are single points on those structures. optB88-vdW is close kin to rev-vdW-DF2, so their agreement shows little, and RPBE has no dispersion, so it binds large fragments too weakly. A star marks what is adsorbed. Each fragment is alone in its cell on a clean face, where a film that grows is crowded and rough. Energies are electronic, with no zero-point energy unless they say so. The slab is Al66Ti18, with its lowest 48 atoms held, in a cell of 1.40 nm² by 25 Å, with a dipole correction. Its k-mesh is 2×2 shifted for structures and 3×3 shifted for energies, which are extrapolated from a Gaussian smearing of 0.2 eV. Each energy had a search for lower electronic states. rev-vdW-DF2's also tested for a magnet, and the other methods have spin only where it found one. Wavenumbers are with the slab held still, so by the reduced mass the stretch of a bond to one of its atoms is too low, by up to about half where that atom is much the lighter. Reactants and products are each at their lowest found, and apart, from runs that aren't among those timed here. Atoms count as bonded within 1.22 times the sum of their covalent radii plus 0.1 Å, and hollows of different stacking aren't told apart.", "search": "The learned potential PET-MAD began 18 scans and 40 guesses with the bonds half made, and refined the lowest, which it also tried at 24 other places. Another learned potential climbed from 32 copies of the lowest tops. DFT tried 2 of the lowest paths, and a lower one may exist. Moves between sites and conformers are taken to be faster than the step. One calculator jumped between all these structures, which is the likely cause of any warning on its trajectory's energy.", "known_errors": ["Against 15 barriers of small molecules on Ru, Rh, Ir and NiAl, derived from measurements (three are those of functionals that match molecular beams, one of them RPBE), the mean absolute error was 0.41 eV (46% of the mean size) in rev-vdW-DF2, 0.50 (55%) in r²SCAN+rVV10, 0.35 (39%) in optB88-vdW and 0.16 (18%) in RPBE. On average rev-vdW-DF2 put the 7 from the gas 0.56 eV (77%) too low, the 5 splittings on the surface 0.29 eV (31%) too low and the 3 recombinations 0.28 eV (22%) too high. In rev-vdW-DF2, 29 differences between them of over 0.2 eV (0.87 on average) were 58% off, and 86% had the right sign. So rev-vdW-DF2 missed our pass mark (0.2 eV and 25%, with differences under 50% off and 85% right in sign). RPBE met it. Trends between faces are barely tested. No measured case had a halogen, a precursor or a large ligand, or was on Mo or a silicide.", "A random 162 steps were searched again on PET-MAD alone, about three times as hard and from another seed. In rev-vdW-DF2 its top was over 0.1 eV lower (about 14% of a typical barrier) in 24, and that much higher in 11. Only 10 of the lower ones were converged saddles that lead to the products, and those were at most 0.5 eV lower.", "As a test of the program alone, VASP made r²SCAN+rVV10 single points on the same structures for 1099 steps of smaller fragments without spin. Its barriers differed from our DFT code's by a mean 0.004 eV (0.6% of their mean size), and by at most 0.03."], "outcome": "The top is a saddle that was converged on DFT's forces, with a negative curvature along its mode. DFT relaxations from its two sides gave the structures before and after it. Those could stop at 0.05 eV/Å, so either may be a shelf and no true minimum.", "top_above_the_reactants_eV": {"rev-vdW-DF2": 1.38, "r²SCAN+rVV10": 1.51, "optB88-vdW": 1.38, "RPBE": 1.41, "range": "0.13 eV, 9% of their mean size (0.13 eV without RPBE)"}, "reaction_energy_eV": {"rev-vdW-DF2": 0.94, "r²SCAN+rVV10": 1.01, "optB88-vdW": 0.93, "RPBE": 0.92, "range": "0.09 eV, 9% of their mean size (0.08 eV without RPBE)", "signs": "agree"}, "rates": {"about": "By transition-state theory, at kT/h over the highest in free energy of the top and the two sides, with no tunnelling, diffusion or count of equivalent paths. Where two fragments meet, a constant is per site, and is to be multiplied by both coverages. The adsorbate's atoms vibrate harmonically on a rigid slab, with imaginary modes and those under 50 cm⁻¹ raised to that, which understates the entropy of what is loosely bound.", "°C": [200, 300, 400], "forward": {"rev-vdW-DF2_zero_point_change_to_the_top_eV": -0.15, "rev-vdW-DF2_prefactor_over_the_top_at_300_°C_per_s": "7.2e+11", "log10_rate_constant_per_s": {"rev-vdW-DF2": [-1.2, 1.0, 2.7], "r²SCAN+rVV10": [-2.6, -0.1, 1.7], "optB88-vdW": [-1.3, 1.0, 2.6], "RPBE": [-1.6, 0.8, 2.4], "range": [1.4, 1.1, 1.0], "range_without_RPBE": [1.4, 1.1, 1.0]}}, "backward": {"rev-vdW-DF2_zero_point_change_to_the_top_eV": -0.01, "rev-vdW-DF2_prefactor_over_the_top_at_300_°C_per_s": "7.9e+11", "log10_rate_constant_per_s": {"rev-vdW-DF2": [7.3, 8.1, 8.6], "r²SCAN+rVV10": [6.7, 7.6, 8.2], "optB88-vdW": [7.2, 8.0, 8.5], "RPBE": [6.9, 7.7, 8.3], "range": [0.6, 0.5, 0.4], "range_without_RPBE": [0.6, 0.5, 0.4]}}}, "in_rev-vdW-DF2": {"apart": {"NH3*": "N to 1 Al", "Cl*": "Cl to 2 Al", "HCl*": "no bond to the slab", "NH2*": "N to 2 Al"}, "along_the_path": {"before": {"eV_against_the_top_on_the_structures_mesh": -1.57, "parting_N1–H4_Å": 1.04, "forming_H4–Cl5_Å": 2.19, "bonded": "N to 1 Al; Cl to 1 Al"}, "top": {"eV_against_the_top_on_the_structures_mesh": 0.0, "parting_N1–H4_Å": 1.73, "forming_H4–Cl5_Å": 1.38, "bonded": "N to 2 Al"}, "after": {"eV_against_the_top_on_the_structures_mesh": -0.47, "parting_N1–H4_Å": 3.79, "forming_H4–Cl5_Å": 1.31, "bonded": "N to 2 Al"}}, "at_the_top": {"bonds_to_the_slab_Å": {"N1–Al(s)": [1.94, 2.49]}, "own_bonds_Å": {"N1–H2": 1.02, "N1–H3": 1.02, "H4–Cl5": 1.38}, "bader_charge_e": -0.87, "bader_charges_e": {"N1": -1.48, "H2": 0.36, "H3": 0.37, "H4": 0.35, "Cl5": -0.47}, "work_function_eV": {"clean": 4.3, "with_it": 4.18}, "largest_move_of_a_slab_atom_Å": 0.07, "wavenumbers_cm-1": "278i 32 75 90 118 423 518 566 591 850 882 1482 1707 3346 3449", "structure_Å": "N1 0.00 0.00 1.73; H2 -0.34 -0.82 2.24; H3 -0.22 0.85 2.26; H4 1.58 -0.13 2.43; Cl5 2.89 -0.26 2.84; Al(s) 0.91 -0.05 0.02; Al(s) -1.80 -0.07 0.01"}}, "notes_on_the_results": {"doubts": ["The minimum just before the top, with the reactants side by side, lies 0.18 eV below them apart, so the barrier from there is that much higher."]}, "run_times": ["a search for a fragment's poses with the learned potential PET-MAD (88 atoms): 188 s on 16 vCPUs (Intel Xeon).", "a search for a step's saddles with the learned potential PET-MAD (89 atoms): 1,499 s on 16 vCPUs (AMD EPYC).", "rev-vdW-DF2 search for a saddle and its ends in our DFT code, with the learned potential PET-MAD choosing the steps, 2 runs (89 atoms): 342 to 384 s each on 16 vCPUs (AMD EPYC).", "rev-vdW-DF2 relaxation of a slab in our DFT code (84 atoms): 22 s on 16 vCPUs (AMD EPYC).", "rev-vdW-DF2 single point on a slab in our DFT code, with a search for lower electronic states, 3 runs (84 to 89 atoms): 16 to 832 s each on 16 vCPUs (AMD EPYC, Intel Xeon).", "r²SCAN+rVV10 single point on a slab in our DFT code, with a search for lower electronic states, 2 runs (84 to 89 atoms): 87 to 213 s each on 16 vCPUs (AMD EPYC).", "optB88-vdW single point on a slab in our DFT code, with a search for lower electronic states, 2 runs (84 to 89 atoms): 23 to 45 s each on 16 vCPUs (AMD EPYC).", "RPBE single point on a slab in our DFT code, with a search for lower electronic states, 2 runs (84 to 89 atoms): 21 to 26 s each on 16 vCPUs (AMD EPYC).", "searches for saddles and their ends with a learned potential, and not DFT (89 atoms): 16 s on one shared H100.", "rev-vdW-DF2 force constants of an adsorbate by finite differences in our DFT code (89 atoms): 1,247 s on 16 vCPUs (Intel Xeon)."]}